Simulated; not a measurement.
{"reaction": "InCl2(NEt2) → InHCl2 + EtN=CHMe", "what": "β-Hydride elimination from NEt2 in dichloro(diethylamido)indium, in the gas", "ligands": {"NEt2": "diethylamido"}, "about": "Each species is calculated as one uncharged molecule in vacuum, in its lowest form found, whatever its form in a real solid, liquid or vapour. Molecules are chosen to fill series, and some have never been made.", "series": ["β-Hydride elimination from NEt2 in MCl2(NEt2), in the gas", "β-Hydride elimination from X in InCl2X, in the gas", "β-Hydride elimination from NEt2 in In(NEt2)Z2, in the gas"], "method": {"program": "Our DFT code, in Gaussian basis sets, with all electrons and scalar relativity (X2C).", "structures": "Shapes, conformers and spins were searched with the learned potential OrbMol-v2. The lowest few of each spin were then relaxed in PBE0-D3(BJ), which also gave the harmonic vibrations. That used x2c-TZVPPall on C and H, and the energies' basis on other atoms.", "energies": "Single points on those structures, each with a search for lower electronic states, in x2c-TZVPPall (quadruple zeta from K on) with added diffuse functions, and with no counterpoise correction. Open shells are unrestricted, and so is a singlet where that lowers it. Each species has the spin that is lowest in ωB97M-V, which is the main method. ωB97M(2) is a double hybrid.", "CCSD(T)": "On restricted Hartree–Fock orbitals, in x2c-TZVPPall, plus MP2's change on going to x2c-QZVPPall with added diffuse functions. Hf to Hg instead have cc-pwCVTZ-PP and cc-pwCVQZ-PP, with core potentials. The valence is correlated, with any shells just under it, and the rest is frozen. It isn't extrapolated to a complete basis.", "ωB97M-V in PySCF": "A repeat in a second code, PySCF, on the same structures, in def2-TZVPPD, which has core potentials beyond Kr and otherwise no relativity.", "thermal_terms": "An ideal gas at 1 bar, of rigid rotors with PBE0-D3(BJ)'s unscaled harmonic vibrations. The entropy of modes under about 100 cm⁻¹ is damped by Grimme's formula. Only one conformer counts, so entropies and free energies of floppy molecules are rough. All the methods share these terms, and the spin–orbit shift.", "charges_and_bond_orders": "Intrinsic charges and spin populations come from our DFT code's own form of intrinsic atomic orbitals, and bond orders are Wiberg–Mayer indices in similar orbitals.", "spin_orbit_coupling": "Its shift is that of self-consistent two-component PBE0, in a triple-zeta basis with spin–orbit core potentials on heavy atoms. A light degenerate radical has its first-order lowering instead, and a free F, Cl or Br atom has its hydride's shift plus that lowering (an atom's from our DFT code's built-in PBE atom)."}, "check_against_measurements": "This kind of step is unchecked, as the check had no such case. On 16 measured enthalpies of reductive elimination (of H2, CH4, SiH4 or a halogen, mostly from groups 13 and 14), ωB97M-V is off by a mean of 11 kJ/mol (3.7%), and passes the marks that were set beforehand.", "check_of_the_search": "Of 139 random reactions that were searched again, with 2.5 times the effort and other random starts, 0 of 263 species and 2 of 32 saddles came out over 4 kJ/mol lower. The largest fall in a barrier was 41 kJ/mol (13%). The reaction enthalpies moved by a mean of 0.1 kJ/mol (0.04%). That leaves out 1 whose repeat hadn't ended.", "products_less_reactants": {"enthalpy_at_298_K_kJ_per_mol": {"ωB97M-V": 73.9, "PBE0-D3(BJ)": 82.0, "r²SCAN-D4": 76.6, "ωB97M(2)": 80.6, "CCSD(T)": 80.4, "ωB97M-V in PySCF": 73.2}, "agreement": "The 6 values agree on its sign. They span 9 kJ/mol, or 12% of ωB97M-V's.", "its_parts_kJ_per_mol": {"ωB97M-V electronic energy": 93.6, "spin–orbit shift": -0.1, "PBE0-D3(BJ) zero-point energy": -19.7, "heating to 298 K": 0.1}, "PBE0-D3(BJ)_entropy_at_298_K_J_per_mol_K": 174, "ωB97M-V_Gibbs_energy_at_1_bar_kJ_per_mol": {"298 K": 22, "500 K": -17, "700 K": -56}, "D3(BJ)_dispersion's_part_of_PBE0's_value_kJ_per_mol": 17.3}, "barrier": {"path": "One step, in the reactant's spin, in which a hydrogen moves from the ligand's β carbon to the centre, through a four-membered ring. No other mechanism was searched, and one may be faster.", "search": "It's the lowest found in 24 tries with the learned potential OrbMol-v2, refined in PBE0-D3(BJ). It was followed downhill to both sides in PBE0-D3(BJ) too.", "check_against_measurements": "This reaction counts as unchecked, as the check had too few cases like it. A check on 9 measured activation energies (of β-hydride elimination from alkyls of B, Al and Ga, and of the decay of SiH4, Si2H6 and GeH4) missed its marks, as only 5 gave a saddle in PBE0. With ωB97M-V added for such saddles, 9 of the same cases give one, and ωB97M-V is off by a mean of 10 kJ/mol (6.3%), and most on Si2H6, whose saddle lies under its products. Its changes between like molecules are 83% off, and too few are clear for a verdict.", "from_the_separate_reactants_to_the_saddle_without_tunnelling": {"enthalpy_at_298_K_kJ_per_mol": {"ωB97M-V": 140.4, "PBE0-D3(BJ)": 139.1, "r²SCAN-D4": 128.7, "ωB97M(2)": 142.5, "CCSD(T)": 143.3, "ωB97M-V in PySCF": 140.9}, "agreement": "The 6 values agree on its sign. They span 15 kJ/mol, or 10% of ωB97M-V's.", "its_parts_kJ_per_mol": {"ωB97M-V electronic energy": 157.9, "spin–orbit shift": 0.1, "PBE0-D3(BJ) zero-point energy": -15.9, "heating to 298 K": -1.8}, "PBE0-D3(BJ)_entropy_at_298_K_J_per_mol_K": -17, "ωB97M-V_Gibbs_energy_at_1_bar_kJ_per_mol": {"298 K": 145, "500 K": 147, "700 K": 148}, "D3(BJ)_dispersion's_part_of_PBE0's_value_kJ_per_mol": -1.1}, "saddle_in_PBE0-D3(BJ)": {"imaginary_wavenumber_cm⁻¹": 892, "breaking": [{"bond": "C–H", "length_Å": 1.609, "order": 0.36}, {"bond": "In–N", "length_Å": 2.178, "order": 0.5}], "forming": [{"bond": "In–H", "length_Å": 1.907, "order": 0.42}], "moving_hydrogen's_intrinsic_charge_e": -0.15, "centre's_intrinsic_charge_e": 0.96, "atoms_Å": "In 0.000 0.000 0.000; Cl 0.581 -1.579 1.587; Cl -1.634 1.606 0.331; C 0.211 1.177 -2.960; C 1.072 0.210 -2.210; N 1.751 0.641 -1.125; C 2.950 -0.122 -0.798; C 3.654 0.478 0.398; H -0.327 1.849 -2.290; H -0.496 0.662 -3.609; H 0.880 1.786 -3.576; H -0.103 -0.782 -1.736; H 1.536 -0.562 -2.833; H 2.714 -1.178 -0.590; H 3.619 -0.115 -1.667; H 3.901 1.524 0.212; H 4.575 -0.066 0.615; H 3.021 0.428 1.286"}}, "rates": {"method": "Transition-state theory for this one path, with no tunnelling or recrossing. It's capped where the step or its reverse would outrun the collisions of hard spheres 5 Å across. It's the forward rate alone, in the high-pressure limit, so a small molecule at a reactor's pressure can be far slower, and a surface far faster. The rates aren't checked against measurements, and an error of 10 kJ/mol changes one 8-fold at 300 °C. The methods share their entropies, whose error can be tenfold too, and isn't in the spread.", "200 °C": {"log10_of_the_rate_per_s": {"ωB97M-V": -3.2, "PBE0-D3(BJ)": -3.1, "r²SCAN-D4": -1.9, "ωB97M(2)": -3.5, "CCSD(T)": -3.6}, "spread_across_methods_in_powers_of_ten": 1.6, "in_ωB97M-V": {"set_by": "the saddle", "ΔH_kJ_per_mol": 140, "log10_of_the_prefactor_of_exp(−ΔH/RT)_per_s": 12.3}}, "300 °C": {"log10_of_the_rate_per_s": {"ωB97M-V": -0.4, "PBE0-D3(BJ)": -0.3, "r²SCAN-D4": 0.7, "ωB97M(2)": -0.6, "CCSD(T)": -0.7}, "spread_across_methods_in_powers_of_ten": 1.3, "in_ωB97M-V": {"set_by": "the saddle", "ΔH_kJ_per_mol": 140, "log10_of_the_prefactor_of_exp(−ΔH/RT)_per_s": 12.4}}, "400 °C": {"log10_of_the_rate_per_s": {"ωB97M-V": 1.6, "PBE0-D3(BJ)": 1.7, "r²SCAN-D4": 2.5, "ωB97M(2)": 1.5, "CCSD(T)": 1.4}, "spread_across_methods_in_powers_of_ten": 1.1, "in_ωB97M-V": {"set_by": "the saddle", "ΔH_kJ_per_mol": 140, "log10_of_the_prefactor_of_exp(−ΔH/RT)_per_s": 12.5}}}, "species": [{"species": "InCl2(NEt2)", "name": "dichloro(diethylamido)indium", "formula": "C4H10Cl2InN", "spin": "singlet", "starts_relaxed": {"by the learned potential": 32, "by DFT, until clearly higher": 3}, "in_PBE0-D3(BJ)": {"bonds_to_the_centre": [{"ligand": "Cl", "count": 1, "distances_Å": {"In–Cl": 2.31}, "bond_order": 0.9, "relaxed_force_constant_N_per_m": 215, "ligand's_intrinsic_charge_e": -0.36}, {"ligand": "Cl", "count": 1, "distances_Å": {"In–Cl": 2.324}, "bond_order": 0.88, "relaxed_force_constant_N_per_m": 205, "ligand's_intrinsic_charge_e": -0.38}, {"ligand": "NEt2", "count": 1, "distances_Å": {"In–N": 1.996}, "bond_order": 0.95, "relaxed_force_constant_N_per_m": 274, "ligand's_intrinsic_charge_e": -0.24}], "angles_degrees": {"Cl–In–Cl": [114], "Cl–In–N": [114, 131]}, "centre's_charge_e": {"intrinsic": 0.99, "Bader": 1.6}, "dipole_moment_D": 3.69, "highest_filled_level_eV": -6.68, "orbital_gap_eV": 4.75, "zero_point_energy_kJ_per_mol": 369.0, "entropy_at_298_K_J_per_mol_K": 469, "strongest_harmonic_infrared_bands_[cm⁻¹,km/mol]": [[373, 71], [1185, 54], [1233, 53], [2981, 68], [3000, 84]], "atoms_Å": "In 0.000 0.000 0.000; Cl 0.802 0.509 2.105; Cl -2.319 -0.074 -0.144; C 0.050 0.550 -3.756; C 0.151 -0.692 -2.885; N 0.941 -0.529 -1.678; C 2.370 -0.453 -1.889; C 3.156 -0.356 -0.603; H -0.443 1.360 -3.212; H -0.537 0.342 -4.653; H 1.031 0.903 -4.076; H -0.856 -1.015 -2.608; H 0.588 -1.515 -3.467; H 2.679 -1.356 -2.435; H 2.633 0.399 -2.532; H 2.937 0.570 -0.064; H 4.227 -0.365 -0.809; H 2.935 -1.195 0.061"}}, {"species": "InHCl2", "name": "dichlorohydridoindium", "formula": "HCl2In", "spin": "singlet", "starts_relaxed": {"by the learned potential": 16, "by DFT, until clearly higher": 3}, "in_PBE0-D3(BJ)": {"bonds_to_the_centre": [{"ligand": "H", "count": 1, "distances_Å": {"In–H": 1.695}, "bond_order": 0.89, "relaxed_force_constant_N_per_m": 211, "ligand's_intrinsic_charge_e": -0.16}, {"ligand": "Cl", "count": 2, "distances_Å": {"In–Cl": 2.314}, "bond_order": 0.92, "relaxed_force_constant_N_per_m": 215, "ligand's_intrinsic_charge_e": -0.38}], "angles_degrees": {"Cl–In–Cl": [112], "Cl–In–H": [124]}, "centre's_charge_e": {"intrinsic": 0.91, "Bader": 1.44}, "dipole_moment_D": 2.55, "highest_filled_level_eV": -8.94, "orbital_gap_eV": 6.95, "zero_point_energy_kJ_per_mol": 21.4, "entropy_at_298_K_J_per_mol_K": 312, "strongest_harmonic_infrared_bands_[cm⁻¹,km/mol]": [[360, 161], [378, 42], [465, 40], [1901, 87]], "atoms_Å": "In 0.000 0.000 0.000; H -1.133 -0.720 -1.036; Cl 2.252 -0.532 0.026; Cl -0.516 1.632 1.557"}}, {"species": "EtN=CHMe", "name": "N-ethylethanimine", "formula": "C4H9N", "smiles": "CC=NCC", "spin": "singlet"}], "run_times": ["search over shapes, conformers and spins, with the learned potential OrbMol-v2, 3 runs (4 to 18 atoms): 15 to 158 s each on 4 vCPUs (AMD EPYC).", "PBE0-D3(BJ) relaxations and vibrations, in our DFT code (18 atoms): 337 s on 8 vCPUs (AMD EPYC).", "single points in four functionals, with PBE0's charges and bond orders, in our DFT code, 2 runs (18 atoms): 149 to 195 s each on 8 vCPUs (AMD EPYC).", "PBE0-D3(BJ) relaxations and vibrations, in our DFT code, 2 runs (4 to 14 atoms): 23 to 104 s each on 4 vCPUs (AMD EPYC).", "single points in four functionals, with PBE0's charges and bond orders, in our DFT code, 2 runs (4 to 14 atoms): 47 to 60 s each on 4 vCPUs (AMD EPYC).", "PBE0 single points without and with spin–orbit coupling, in our DFT code, 2 runs (18 atoms): 18 to 23 s each on 8 vCPUs (AMD EPYC).", "CCSD(T) in a triple-zeta basis, and MP2 in a quadruple-zeta one, in our DFT code, 2 runs (18 atoms): 223 to 287 s each on 32 vCPUs (AMD EPYC).", "PBE0 single points without and with spin–orbit coupling, in our DFT code, 2 runs (4 to 14 atoms): 5 to 7 s each on 4 vCPUs (AMD EPYC).", "CCSD(T) in a triple-zeta basis, and MP2 in a quadruple-zeta one, in our DFT code (4 atoms): 13 s on 8 vCPUs (AMD EPYC).", "CCSD(T) in a triple-zeta basis, and MP2 in a quadruple-zeta one, in our DFT code (14 atoms): 19 s on 16 vCPUs (AMD EPYC).", "search for the saddle point, with the learned potential OrbMol-v2 (18 atoms): 439 s on 4 vCPUs (AMD EPYC).", "PBE0-D3(BJ) saddle search and vibrations, in our DFT code (18 atoms): 466 s on 8 vCPUs (AMD EPYC)."]}